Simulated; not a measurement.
{"formula": "Hf3AuC2", "space_group": "P6_3/mmc", "property": "optical response and colour of a metal", "method": {"name": "r²SCAN", "program": "dft", "known_error": "In our tests on 21 metals, its reflectance near 633 nm missed the measured one by 4 percentage points in the median, but by 19 to 28 in copper, TiN and AuAl₂, and in an earlier test by 38 in VN."}, "notes": ["The spectrum is that of independent particles, without local fields or spin–orbit coupling. The free electrons' damping isn't calculated, but taken as 0.1 eV. The transitions between bands are smeared by 0.1 eV, and their lifetimes, which would smooth peaks and dips, are left out.", "A reflectance is a flat surface's at normal incidence, and the colour is that of its mirror reflection in daylight. They and ε are means over polarisations. The film is free-standing and has that mean ε, and the sunlight is AM1.5G. The sphere is far smaller than the wavelength, and a value for a range is a mean over photon energy. The dip is the lowest clear local minimum from 390 to 750 nm, and its place is only rough.", "The lowest plasmon is taken as the first energy at which ε₁ rises through zero with an ε₂ under 2, or under 5 if that zero is sharp. The strongest peak of energy loss can lie far higher. Over 8 eV ε₁ often grazes zero, so the plasmon can be many eV wide, and another zero could have counted. Its energy hasn't been tested against measurement."], "values": {"unscreened_plasma_energy_of_free_electrons_eV": 3.93, "least_unscreened_plasma_energy_over_polarisations_eV": 3.27, "polarisation_of_plasmon_and_onset": "across c", "lowest_plasmon_eV": 15.74, "interband_onset_eV": null, "reflectance_percent": {"450 nm": 37, "550 nm": 52, "633 nm": 55, "650 nm": 54}, "permittivity_at_633_nm": {"ε1": -0.78, "ε2": 21}, "dip_in_reflectance": {"wavelength_nm": 440, "reflectance_percent": 37}, "interband_ε2": {"0.5 eV": 34, "0.75 eV": 35, "1 eV": 27, "1.25 eV": 21, "1.5 eV": 23, "2 eV": 21, "3 eV": 12, "5 eV": 8.1}, "plasmonic_quality_−ε1/ε2_at_633_nm": 0.04, "colour_CIELAB": {"L*": 77, "a*": 2, "b*": 16, "C*": 16}, "sunlight_absorbed_by_an_opaque_piece_percent": 46, "daylight_through_a_10_nm_film_percent": 32, "width_of_hyperbolic_range_eV": 0.0, "absorption_of_a_small_sphere_in_water_um2_per_um3": {"400 to 700 nm": 18, "700 to 1350 nm": 6.0}, "mean_interband_ε2_from_800_to_2500_nm": 28}, "structure": {"cell": {"a": 3.291, "c": 19.315}, "sites": [["Hf", "2a", 0, 0, 0], ["Hf", "4f", "1/3", "2/3", 0.1342], ["Au", "2b", 0, 0, 0.25], ["C", "4f", "1/3", "2/3", 0.5715]], "relaxed_in": "r²SCAN", "starting_structure": "a calculated one, made by putting other elements into a structure from the Materials Project or the Crystallography Open Database and relaxing it with the learned potential PET-OMat"}, "ground_state": {"method": "r²SCAN", "program": "dft", "energy_above_hull_meV_per_atom": 16, "magnetic_order": "none"}, "notes_on_the_results": {"notes": ["The free electrons' plasma energy is 3.93 eV (4.2 across c and 3.3 along c). The plasmon is given for light polarised across c, where the crystal conducts best. That polarisation's ε₁ first rises through zero at 1.20 eV, but with an ε₂ of 21 that is too damped to count as a plasmon. The lowest zero that is sharp, or has little loss, is the plasmon at 15.74 eV.", "Up to 8 eV, the mean ε₂ of the transitions between bands has local peaks of 13 at 3.1 eV and 9.4 at 4.8 eV. For light polarised across c, the ε₂ of the transitions between bands is already over 1 at 0.3 eV, the lowest energy that is looked at, so no onset is given. A clear window, in which it stays under 1 just above the plasmon, is looked for only where the plasmon lies under 5 eV.", "Between 0.5 and 5 eV, a small sphere of it in water absorbs with its most prominent peak at 2.41 eV, where its cross-section for each volume is 25 μm² per μm³ and ε is −0.46 + 8.5i for the polarisation that absorbs most. By 5 eV that cross-section has risen further, to 49. The sphere's plasmon needs ε₁ near −3.5 and a small ε₂.", "From 3.34 eV to 3.69 eV, ε₁ is negative for one polarisation and positive for another, and that is the widest of several such stretches. But to count as hyperbolic it has to be larger in size than ε₂ in both, and no such range is 0.05 eV wide. Within that stretch it comes nearest at 3.44 eV, where ε is −0.76 + 11i across c and 0.96 + 9.9i along c."]}, "run_times": {"this_property": ["r²SCAN single point with independent-particle optics (12 atoms, 507 k-points, 192 bands, k·p interpolation between the k-points): 2.4 min on 4 vCPUs (AMD EPYC)."]}}